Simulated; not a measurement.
{"material": "amorphous Sn₆₂Ga₂₀Hf₁₀Si₈ oxide", "nominal_atomic_percent": {"Ga": 6.9, "Hf": 3.45, "O": 65.52, "Si": 2.76, "Sn": 21.38}, "how_its_cells_were_made": "The learned potential PET-MAD-S 1.6 cooled 6 melts of about 100 atoms (starting temperature 3200 to 3800 K) at 70 to 84 K/ps, with its pressure corrected to DFT's, to 45% of their starting temperature, and then to 300 K in a few ps. VASP, in r²SCAN+rVV10 without spin, then relaxed each glass's atoms and volume at 0 K. Springs kept the hot anions from pairing. So fast a quench leaves more disorder than a real glass has, and the composition may really crystallise or unmix.", "cell": "Number 1 of 6. One cell's values scatter about the glass's.", "atoms_in_the_cell": {"Ga": 6, "Hf": 4, "O": 65, "Si": 3, "Sn": 21}, "structure": {"method": "A learned potential's quench, last relaxed in r²SCAN+rVV10 by our DFT code.", "cubic_cell_side_angstrom": 10.708, "positions_angstrom": {"Ga": [[5.02, 4.1, 8.38], [8.15, 9.0, 4.65], [8.09, 2.32, 0.35], [7.42, 0.95, 3.6], [1.34, 10.51, 7.24], [1.74, 4.51, 9.05]], "Hf": [[4.01, 1.72, 2.34], [9.1, 6.01, 4.14], [6.59, 7.24, 2.13], [6.5, 6.65, 6.06]], "O": [[4.68, 8.46, 10.0], [6.7, 10.26, 4.64], [9.08, 4.81, 9.67], [2.12, 2.96, 10.13], [2.14, 6.33, 6.88], [3.12, 3.91, 7.86], [7.11, 9.17, 1.3], [0.04, 9.48, 6.46], [0.03, 6.37, 2.82], [5.44, 5.27, 9.61], [7.56, 6.96, 0.19], [1.84, 7.72, 4.44], [2.97, 9.02, 2.41], [0.46, 1.82, 5.55], [0.27, 3.87, 8.17], [5.01, 3.08, 1.34], [2.56, 0.85, 1.07], [0.86, 1.1, 8.47], [4.95, 2.31, 8.85], [10.23, 7.22, 0.3], [2.23, 2.89, 2.66], [8.61, 0.51, 7.76], [6.1, 4.38, 3.37], [8.86, 3.25, 7.05], [3.34, 0.81, 4.16], [8.89, 10.4, 3.58], [1.76, 4.32, 4.88], [0.32, 4.2, 1.16], [1.84, 6.1, 9.79], [2.6, 6.16, 2.35], [9.91, 2.06, 10.58], [5.43, 4.76, 6.67], [4.02, 9.3, 5.75], [6.69, 0.23, 10.07], [5.55, 5.77, 1.42], [7.37, 1.13, 1.66], [7.66, 8.67, 9.05], [7.33, 7.34, 4.16], [8.05, 2.41, 4.53], [9.48, 10.25, 0.93], [8.31, 6.06, 2.3], [10.04, 4.13, 3.59], [2.12, 8.86, 7.93], [7.77, 2.5, 9.24], [5.63, 1.67, 3.76], [2.83, 1.02, 6.77], [10.24, 9.28, 9.29], [4.98, 0.07, 1.4], [5.29, 7.46, 7.6], [5.3, 8.36, 3.01], [0.29, 9.26, 2.83], [6.07, 1.9, 6.4], [4.58, 6.5, 5.06], [10.32, 7.14, 7.83], [1.74, 8.63, 0.26], [4.04, 3.33, 5.13], [10.17, 5.36, 5.9], [10.65, 1.27, 2.46], [7.62, 5.05, 5.33], [7.56, 6.15, 7.77], [3.45, 10.65, 9.35], [9.72, 7.76, 4.88], [5.52, 10.41, 7.44], [7.57, 3.89, 1.13], [7.72, 8.49, 6.38]], "Si": [[10.08, 10.47, 2.41], [6.04, 4.27, 1.76], [6.52, 10.63, 0.9]], "Sn": [[9.79, 2.15, 8.54], [0.95, 2.19, 1.0], [0.67, 7.41, 6.02], [6.34, 6.99, 9.3], [1.3, 4.76, 2.91], [6.63, 1.15, 8.29], [9.36, 5.22, 7.77], [3.75, 8.13, 4.11], [2.97, 1.79, 8.71], [0.91, 7.76, 9.38], [6.24, 3.41, 5.06], [2.29, 2.28, 4.99], [3.38, 5.1, 5.97], [9.04, 9.22, 7.66], [4.17, 9.07, 8.06], [9.35, 5.4, 0.77], [5.02, 0.34, 5.45], [9.76, 3.17, 5.26], [3.42, 9.7, 0.51], [8.79, 8.67, 0.01], [1.36, 7.78, 2.19]]}}, "density": {"method": "The volume that VASP's r²SCAN+rVV10 gave after the learned potential's quench.", "known_error": "It was 4% from the measured density (root mean square) in 45 oxide glasses and dense films.", "g_per_cm3": 6.42}, "thermal_conductivity": {"method": "Calculated by the harmonic theory of Allen and Feldman, in r²SCAN+rVV10 without spin, by our plane-wave PAW DFT code. That relaxed the cell's atoms again at its volume, to 0.003 eV/Å, and found its force constants by perturbation theory, at 500 eV and Γ. They were interpolated to 4×4×4 wavevectors, with the long-ranged forces of the Born charges. A mode's diffusivity sums its couplings to the others by the heat flux, and we gave that sum's delta function a Gaussian's standard deviation of 1.2 meV, which is four spacings of the lower half of the modes. The modes have Bose–Einstein statistics, and the structure is frozen at every temperature. Anharmonicity, the long free paths of sound waves, any electrons' heat and a film's interfaces are left out.", "known_error": "It usually reads low, and it failed its check on films. For about 55 bulk oxide glasses at room temperature, it gave a median 0.8 of the measured value, and 0.65 to 1.1 for eight in ten. About a quarter of those were measured as diffusivities, which we multiplied by our own heat capacities. For 19 oxide and nitride films the median was 0.8 too, but that range was 0.5 to 1.6, and it predicted the changes between one laboratory's films no better than assuming none. In–Zn and In–Ga–Zn oxides read 0.45 to 0.75, and no oxide of Hf or Zr could be checked. Other temperatures are nearly unchecked, and the cold values can be much lower still, as Si₃N₄'s was at 100 K.", "at_300_k_w_per_m_k": 0.785, "along_x_y_and_z_at_300_k_w_per_m_k": [0.797, 0.788, 0.771], "by_temperature_w_per_m_k": {"100 K": 0.418, "150 K": 0.56, "200 K": 0.662, "250 K": 0.734, "300 K": 0.785, "400 K": 0.849, "500 K": 0.884, "600 K": 0.905}}, "dielectric_response": {"method": "Perturbation theory in r²SCAN+rVV10 by our DFT code, on a shifted 2×2×2 mesh, with the ions' part from the harmonic modes at Γ. One soft mode can dominate that part in a cell.", "known_error": "These weren't themselves checked against measurements. In 356 oxide cells both constants were a median 2% above those of a method in VASP, whose static constant erred by about 25% against measured oxides. That one was 1.6 to 1.8 times too high for five of nine films with much La or Zr, and only 0.4 to 0.6 of the four highest measured constants, those of Nb₂O₅, SrTa₂O₆, LaLuO₃ and a bismuth borate.", "electronic_dielectric_constant": 4.04, "static_dielectric_constant": 15.9, "mean_born_charges_e": {"Ga": 3.01, "Hf": 4.77, "O": -2.07, "Si": 3.55, "Sn": 4.14}}, "run_times": ["r²SCAN+rVV10 relaxation, perturbation theory with a field and Allen–Feldman sums in our DFT code (99 atoms): 647 s on 16 vCPUs (AMD EPYC)."]}